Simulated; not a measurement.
{"formula": "Y4Ga2Te", "space_group": "I-42d", "property": "Bader charges", "method": {"name": "r²SCAN, with Bader's analysis of the density", "program": "our DFT code", "known_error": "In our tests on over 100 crystals, our DFT code's and VASP's mean charges of an element differed by 0.01 e in the median, and by about 0.3 e at most, in perchlorates, where our DFT code's match a calculation with all the electrons."}, "notes": ["A Bader charge is not an oxidation state: in a salt it's usually smaller, and in an alloy it also counts how the atoms share the space.", "Our own script averages the atoms' charges, and gives any maximum of the density on a bond between two like atoms of a non-metal or metalloid to those atoms.", "Electrons between the atoms, as in an electride, count as an atom's unless the density has a maximum there.", "The values leave out spin–orbit coupling."], "structure": {"cell": {"a": 9.067, "c": 8.973}, "sites": [["Y", "16e", 0.071, 0.1768, 0.3183], ["Ga", "8d", 0.3659, 0.25, 0.125], ["Te", "4a", 0, 0, 0]], "relaxed_in": "r²SCAN", "starting_structure": "a calculated one from the Alexandria database"}, "values": {"mean_charges_e": {"Y": 1.51, "Ga": -2.21, "Te": -1.62}, "mean_basin_volumes_Å3": {"Y": 18.2, "Ga": 36.3, "Te": 39.1}}, "ground_state": {"method": "r²SCAN", "program": "our DFT code", "energy_above_hull_meV_per_atom": 58, "magnetic_order": "none"}, "run_times": {"this_property": ["Our DFT code, r²SCAN single point with Bader charges (14 atoms, 256 k-points): 47 s on 4 vCPUs (AMD EPYC)."]}}